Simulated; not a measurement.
{"formula": "Ca2YRh4Sb3", "space_group": "P-4m2", "property": "relaxed structure and formation energy", "method": {"name": "r²SCAN", "program": "dft", "known_error": "On compounds other than oxides and halides in our tests, it missed measured formation enthalpies by 0.06 eV per atom and volumes by 1.6% on average. Its competing phases and elements may have used any of our builds. Put on one zero, their energies agreed within 0.13 meV per atom in nine of ten, but about one magnetic run in fifty ended in another state."}, "notes": ["A learned potential took the relaxation's first steps, and DFT finished it. No distortion of lower symmetry was looked for, except any that an order of spins or orbitals brings, so the crystal may be unstable against one.", "The values with spin–orbit coupling rest on a further run, with no atom moved. All the others leave it out.", "The hull is built from a list of measured and predicted phases of these elements, in the same method. Most of those were relaxed by a learned potential and then loosely by DFT, which in a few left the potential's cell as it was.", "In our tests the cohesive energies of 22 transition metals missed by 0.4 eV per atom on average, and a compound carries its elements' errors in proportion.", "The states at the Fermi level are averaged over about 0.1 eV.", "A label such as Rh1 counts that element's sites, in the structure's order.", "Our list of phases has no other structure of this formula, so none was compared."], "structure": {"cell": {"a": 4.368, "c": 11.351}, "sites": [["Ca", "2g", 0, 0.5, 0.2685], ["Y", "1a", 0, 0, 0], ["Rh", "1c", 0.5, 0.5, 0.5], ["Rh", "1d", 0, 0, 0.5], ["Rh", "2g", 0, 0.5, 0.8533], ["Sb", "1b", 0.5, 0.5, 0], ["Sb", "2g", 0, 0.5, 0.6294]], "relaxed_in": "r²SCAN", "before_relaxation": {"source": "a calculated one from the Alexandria database", "space_group": "P-4m2", "cell": {"a": 4.373, "c": 11.532}, "sites": [["Ca", "2g", 0, 0.5, 0.267], ["Y", "1a", 0, 0, 0], ["Rh", "1c", 0.5, 0.5, 0.5], ["Rh", "1d", 0, 0, 0.5], ["Rh", "2g", 0, 0.5, 0.852], ["Sb", "1b", 0.5, 0.5, 0], ["Sb", "2g", 0, 0.5, 0.6298]]}}, "values": {"formation_energy_eV_per_atom": -0.839, "energy_above_hull_meV_per_atom": 66, "cohesive_energy_eV_per_atom": 4.61, "band_gap_eV": 0.0, "states_at_fermi_level_per_eV_per_atom": 0.44, "unenhanced_sommerfeld_coefficient_mJ_per_K2_per_mol_of_atoms": 1.04, "density_g_per_cm3": 7.25, "volume_Å3_per_atom": 21.65, "magnetic_order": "none", "formation_energy_with_spin_orbit_eV_per_atom": -0.835, "band_gap_with_spin_orbit_eV": 0.0, "states_at_fermi_level_with_spin_orbit_per_eV_per_atom": 0.44, "dimensions_of_bonding": 3, "is_polar": false, "nearest_neighbours_Å": {"Rh–Sb": 2.54, "Y–Rh": 2.75, "Ca–Sb": 3.3}, "neighbours": {"Ca": "6 Sb (4 at 3.30 and 2 at 3.75 Å), 8 Rh (4 at 3.38 and 4 at 3.42 Å) and 2 Y at 3.75 Å [1 more Sb at 4.10 Å]", "Y": "4 Rh at 2.75 Å, 4 Sb at 3.09 Å and 4 Ca at 3.75 Å [distorted cuboctahedron]", "Rh1 and Rh2": "4 Sb at 2.63 Å, 4 Rh at 3.09 Å and 4 Ca at 3.42 Å", "Rh3": "3 Sb (1 at 2.54 and 2 at 2.75 Å), 2 Y at 2.75 Å and 4 Ca at 3.38 Å", "Sb1": "4 Rh at 2.75 Å, 4 Y at 3.09 Å and 4 Ca at 3.75 Å [distorted cuboctahedron]", "Sb2": "5 Rh (1 at 2.54 and 4 at 2.63 Å) and 4 Ca at 3.30 Å"}, "lowest_mixture_of_other_formulas": [{"formula": "Ca4Rh7Sb6", "space_group": "Im-3m", "share_of_atoms": 0.517, "formation_energy_eV_per_atom": -0.829, "structure_is_from": "Alexandria"}, {"formula": "YRhSb", "space_group": "Pnma", "share_of_atoms": 0.196, "formation_energy_eV_per_atom": -1.116, "structure_is_by_analogy": true}, {"formula": "Ca3Rh2Sb2", "space_group": "Pbcm", "share_of_atoms": 0.183, "formation_energy_eV_per_atom": -0.971, "structure_is_from": "Alexandria"}, {"formula": "YRh2", "space_group": "Fd-3m", "share_of_atoms": 0.104, "formation_energy_eV_per_atom": -0.774, "structure_is_from": "the Materials Project"}], "energy_above_that_mixture_meV_per_atom": 66}, "notes_on_the_results": {"notes": ["The formation energy is relative to fcc Ca, hcp Y (ferromagnetic in r²SCAN, unlike the real metal; the moments lower that metal by about 40 meV per Y atom), fcc Rh and rhombohedral Sb.", "No lower state came from starting with parallel or opposed spins."]}, "run_times": {"relaxation_and_ground_state": ["The learned potential PET-MAD, first guess at the structure, which DFT may not use (10 atoms): 11 s on 4 vCPUs (Intel Xeon).", "r²SCAN single point, 8 runs: from 7 s (10 atoms, 144 k-points, light settings) to 44 s (20 atoms, 72 k-points, spin-polarised, light settings) on 4 vCPUs, summing to 2.5 min.", "r²SCAN single point, 2 runs (20 atoms, 72 k-points, spin-polarised, light settings): 47 to 54 s each on 16 vCPUs (Intel Xeon).", "r²SCAN relaxation (10 atoms, 196 k-points, 4 steps): 7 s on 16 vCPUs (AMD EPYC).", "r²SCAN single point with band energies (10 atoms, 196 k-points, bands at 121 k-points): 20 s on 16 vCPUs (Intel Xeon).", "r²SCAN single point with density of states (10 atoms, 147 k-points, 1,176-point k-mesh for the density of states): 16 s on 16 vCPUs (Intel Xeon).", "r²SCAN+SOC single point with density of states (10 atoms, 147 k-points, 1,176-point k-mesh for the density of states): 53 s on 16 vCPUs (Intel Xeon).", "Together these used 63 vCPU-minutes."]}}